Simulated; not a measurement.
{"formula": "BiInO3", "space_group": "R-3", "property": "electric field gradients and quadrupole couplings", "method": {"name": "r²SCAN", "program": "dft", "known_error": "In our tests on 74 crystals, 83 quadrupole couplings of various elements lay typically 10% from the measured ones, and within 25% four times in five, though small ones can be far off."}, "notes": ["The gradients are for atoms at rest. Vzz is the tensor's principal value of largest size. A coupling is the size of eQVzz/h, for the isotope's tabulated quadrupole moment Q (Stone, IAEA, INDC(NDS)-0833, 2021, and for Bi arXiv:2503.19488). The gradients are calculated with harder PAW data than usual, which can change the gradients at elements other than Bi by about a tenth.", "Spin–orbit coupling is left out, which can move the gradients at and beside Bi and In. In our tests it moved some heavy elements' by next to nothing, and Bi's in Bi₂Se₃ by over half.", "The remaining notes are on the crystal's structure and ground state.", "The gap of an oxide of Zn, Cd, In or tetravalent Sn in r²SCAN is often half the real one.", "With spin–orbit coupling a gap in r²SCAN is usually too narrow, so it needn't be nearer the real one than the gap without."], "structure": {"cell": {"a": 5.832, "c": 14.595}, "sites": [["Bi", "6c", 0, 0, 0.1367], ["In", "6c", 0, 0, 0.3568], ["O", "18f", 0.0425, 0.2968, 0.2491]], "relaxed_in": "r²SCAN", "starting_structure": "a calculated one from the Open Quantum Materials Database"}, "values": {"sites": {"Bi": {"Vzz_1e21_V_per_m2": -14.9, "asymmetry": 0.0, "Vzz_axis": "along c", "isotope": "209Bi", "quadrupole_coupling_size_MHz": 152, "highest_NQR_line_MHz": 25.4}, "In": {"Vzz_1e21_V_per_m2": 2.76, "asymmetry": 0.0, "isotope": "115In", "quadrupole_coupling_size_MHz": 51.5, "highest_NQR_line_MHz": 8.58}, "O": {"Vzz_1e21_V_per_m2": 4.84, "asymmetry": 0.5, "isotope": "17O", "quadrupole_coupling_size_MHz": 2.99, "highest_NQR_line_MHz": 0.859}}}, "ground_state": {"method": "r²SCAN", "program": "dft", "energy_above_hull_meV_per_atom": 81, "magnetic_order": "none"}, "notes_on_the_results": {"notes": ["By Löwdin's projections, Bi's p orbital along the axis of Vzz holds 0.57 electrons, and the two across it 0.53 each on average. These counts move charge from anions to cations, so they compare only between sites with like neighbours, and to about 0.03 electron. In our tests an imbalance of under 0.2 electron followed the gradient poorly.", "The remaining notes are on the crystal's structure and ground state.", "Another structure of this formula, one from the Materials Project in space group Pna2_1, lies 52 meV per atom below the crystal."]}, "run_times": {"this_property": ["r²SCAN single point with electric field gradients (10 atoms, 320 k-points, 800 eV cutoff): 22 s on 4 vCPUs (AMD EPYC).", "r²SCAN single point (10 atoms, 320 k-points): 12 s on 4 vCPUs (AMD EPYC).", "Together these used 2.3 vCPU-minutes."]}}